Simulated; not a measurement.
{"defect": "a vacancy of O", "passivant": "H", "place": "0.1 Å into the amorphous SiO₂ from interface 2, the first interface of SiO₂ with Hf₀.₅Zr₀.₅O₂", "stack": "Hf₀.₅Zr₀.₅O₂/SiO₂ on Si(001)", "series": ["the passivants of one O vacancy (at O259, a vacancy of O) in a stack of Hf₀.₅Zr₀.₅O₂/SiO₂ on Si(001), by the passivant"], "model": "The clean cell has 289 atoms and is 10.9 × 10.9 Å in the plane. It repeats 16 Å of Si, 6 Å of amorphous SiO₂, 10 Å of amorphous Hf₀.₅Zr₀.₅O₂ and 6 Å of amorphous SiO₂, with no vacuum. The cell is a periodic stack of 16 Å of Si(001), at its own r²SCAN lattice in the plane, and 10 Å of amorphous Hf₀.₅Zr₀.₅O₂, of about 7.5 g/cm³, with 6 Å of amorphous SiO₂ between them on each side. The channel's two faces have 24 Si–O and 4 Si–H bonds, and 2 Si–Si between their own atoms. The film has just enough oxygen to close every shell. The learned potentials NEP89 and PET-MAD melted the film and cooled it over about 160 ps, with restraints that kept the faces' chosen bonds, the layers and a small dipole, and kept it from crystallising. It was chosen from several such quenches for a clean gap and a weak field in the channel, in r²SCAN, as HfO₂/SiO₂ on Si(001), whose elements were then changed. r²SCAN made and undid 12 defects in it, to let it settle, and relaxed its atoms and its period. A real interface has many local structures, and this is only one model.", "method": "Plane-wave PAW DFT in our DFT code, with waves that fade out about a cutoff of 510 eV and end at 561, the one k-point (¼, ¼, ¼) and 0.01 eV of Gaussian smearing. The meta-GGA r²SCAN and the screened hybrid HSE06 each relaxed all the atoms, at a fixed lattice. The learned potential PET-MAD, which knows no charge, relaxed 42 starts of the bare defect and 88 with the passivant, and proposed their forms. Rough neutral single points, and then the relaxed states' orbitals, suggested which charges could be stable with the Fermi level between about -1.6 and 2.7 eV on HSE06's scale below. No charge past ±4 was tried, nor past ±2 in a cell that differs from the clean one only by an O atom or an added H. r²SCAN relaxed the likeliest forms, and any that were built by rule, with the charge +2, +1 or 0 when bare and +3, +2, +1 or 0 with the passivant. In each charge that the bare defect or the passivated one held, it also relaxed any new form among the lowest two that another learned potential found from those forms and 32 or more distortions. For the bare and the passivated defect that search had two rounds, whose starts and forms are counted together, repeats included. The second had more and other distortions, and handed up to twice as many forms to r²SCAN. At the last, a form in which the passivant had left the vacancy also counted if its charge lay at either of them. Where the passivant lay over 1.2 Å above or below the vacancy, and the fitted dipole put the charge towards that, the model of the images was centred where that dipole was least, of five points from one to the other. At the last, one or more charges were also relaxed from the next charge's atoms. HSE06 relaxed the lowest of them, and further starts. Each charge's lowest state was then solved again with a free spin and a search for lower electronic states. A charge counts only if it stays at the defect, and its periodic images are removed by this study's own solution of Komsa and Pasquarello's model for layered dielectrics. The single points are only of the charges that HSE06 holds. So small a cell can't show a shallow level. A layer's band edges are calculated apart, in the same functional on a k-mesh, and lined up by the potential at its inner atoms. They are the bulk material's, and lack a thin layer's confinement, though a monolayer's are those of the lone sheet. A crystal's have r²SCAN's shift from spin–orbit coupling, which nothing else has, and a glass's lie in the tails of its bands. No energy has vibrations or temperature.", "known_errors": "Against 10 measured activation energies of H₂'s reaction with dangling bonds and of the H's loss, with zero-point terms, HSE06 was 0.35 eV off on average (16% of their size). That missed our marks, but beat predicting no change between like cases. The others' mean misses were: HISS 0.36 eV (17%), r²SCAN 0.39 eV (18%). At the Si and Ge of a channel, its barriers counted from H₂ in the gas were on average 0.33 eV too low (21%), and its energies to free an H atom 0.48 eV too high (18%). Some of the measured barriers count from H₂ dissolved in the oxide, which could move that first error by 0.1 eV (6%) either way. Those are all in Si, SiGe, SiC or SiO₂, and no other material's, passivant's or step's energy was checked. r²SCAN's anharmonic X–H stretches were on average 2.6% from 12 measured ones, some of them on free surfaces. That failed our check, as it did no better between like cases than predicting no change. Against 10 measured levels of dangling bonds at Si and SiC under SiO₂, HSE06 was 0.58 eV off on average (28% of the gap). That failed our check, as it did no better between like cases than predicting no change. On Si its +1/0 levels were on average 0.31 eV too low (28%), and its 0/−1 levels 0.13 eV too high (12%). On SiC those of a C adatom over a second-layer C, which may not be the measured centre, were 2.01 eV too high (62%). Against 46 measured levels of main-group defects in bulk crystals, placed in the middle of such stacks' channels, HSE06 gave a value for 43, and was 0.13 eV off on average (7% of the gap). That missed our marks, but beat predicting no change between like cases. Against 24 measured levels of transition metals placed likewise, HSE06 was 0.18 eV off on average (13% of the gap). That passed our check. Against 9 measured levels in insulators, which are less surely assigned, HSE06 gave a value for 7, and was 0.54 eV off on average (8% of the insulator's calculated gap), mostly too low. That missed our marks, but beat predicting no change between like cases. Against 36 measured valence offsets at insulators, HSE06 was 0.73 eV off on average (36% of their size), mostly too low. That missed our marks, but beat predicting no change between like cases. HSE06's isotropic hyperfine couplings were a median of 22% from 9 measured ones. That missed our marks, but beat predicting no change between like cases. This stack's HSE06 barrier for holes from Si into amorphous SiO₂, as a mean over its interfaces, is 0.60 eV (13%) under the median of 4 laboratories' measurements. This stack's HSE06 barrier for electrons from the valence edge of Si into amorphous SiO₂, as a mean over its interfaces, is 0.63 eV (15%) under the median of 2 laboratories' measurements. A 4×4 k-mesh moved r²SCAN's formation energies of seven defects by up to 0.03 eV (about 1%) in a stack on Si that is 12 Å wide, and a Si vacancy's by 0.18 eV (about 5%) in one of 11 Å. The search for forms had one round unless the method says two, and it can miss a lower one, above all in a glass. After one round, a harder search put some charge over 0.1 eV lower in r²SCAN in 18 of 70 random defects, by 0.55 eV on average (19% of those formation energies) and up to 1.3. After two, a third round did so in 8 of 50 others, by 0.47 eV on average (23% of those formation energies) and up to 1.0. A state with fewer than two unpaired electrons had our DFT code's light search for lower electronic states, and its standard one lowered none of 180 such states. In 139 defects, VASP's r²SCAN levels on the same structures differed by 0.02 eV on average (0.8% of the first layer's HSE06 gap). In 73 cases drawn at random, a wider search from another seed found a passivated form over 0.1 eV lower in r²SCAN for 21, by up to 3.44 eV (74% of its binding energy). In 69 cases, VASP's r²SCAN binding energy on the same structures differed by 0.03 eV on average (0.5%).", "notes": ["In HSE06's charge +3 the passivant has left the vacancy's neighbours, and bonds only to O164. That charge's energies and levels are those of the open vacancy with the passivant beside it.", "In HSE06's charge +2 the passivant has left the vacancy's neighbours, and bonds only to O164. That charge's energies and levels are those of the open vacancy with the passivant beside it.", "The lone interstitial: In HSE06's charge +1 it brings the new bonds O165–Zr274 and O190–H290. In HSE06's charge −1 it brings the new bonds Hf140–H290 and Hf239–O286.", "Bare: The defect may have further levels in its own layer's wider gap, since a charge whose orbital lies in the bands of Si can't be kept on it here.", "With the passivant: The defect may have further levels in its own layer's wider gap, since a charge whose orbital lies in the bands of Si can't be kept on it here.", "With the passivant: At a level outside the gap of Si, one of the two charges would in time give its carrier to those bands. It stays at the defect here, since this thin cell's gap is wider or its own atoms hold it."], "conventions": "Edges, levels and orbitals count from each functional's own valence edge of Si, where that layer comes nearest to the bare defect, though a lone interstitial inside that layer counts from the edge at its own place. A built-in field makes that edge vary with depth, which moves any energy that changes the charge. A binding energy is what it takes to remove the passivant, and a reaction energy is negative where passivation gives energy off. An energy at an edge or at mid-gap has the Fermi level there in Si, and each defect in its lowest held charge. Atoms keep their numbers in the clean stack, added ones follow those, and z runs across the layers. Each near atom is at its periodic image nearest the defect, so a bond may cross the cell's edge. An IAO charge is an atom's charge in our DFT code's intrinsic atomic orbitals.", "band_edges_eV": {"HSE06": {"Si": {"valence": 0.0, "conduction": 1.13}, "amorphous SiO₂": {"valence": -3.48, "conduction": 3.99}, "amorphous Hf₀.₅Zr₀.₅O₂": {"valence": -3.1, "conduction": 2.2}}, "HISS": {"Si": {"valence": 0.0, "conduction": 1.41}, "amorphous SiO₂": {"valence": -4.0, "conduction": 4.54}, "amorphous Hf₀.₅Zr₀.₅O₂": {"valence": -3.53, "conduction": 2.57}}, "TASK": {"Si": {"valence": 0.0, "conduction": 1.0}, "amorphous SiO₂": {"valence": -3.23, "conduction": 5.26}, "amorphous Hf₀.₅Zr₀.₅O₂": {"valence": -2.84, "conduction": 2.16}}, "r²SCAN": {"Si": {"valence": 0.0, "conduction": 0.76}, "amorphous SiO₂": {"valence": -2.89, "conduction": 3.48}, "amorphous Hf₀.₅Zr₀.₅O₂": {"valence": -2.63, "conduction": 1.59}}, "G₀W₀ from HSE06, in the bulk crystal, on HSE06's scale, with no like correction to the defect's levels": {"known_error": "G₀W₀'s edges aren't shown to be better than the hybrids'. It has no vertex terms or vibrations, its gap of Si is 1.41 eV, or 26% over the 1.12 measured at room temperature, and a start from r²SCAN made seven crystals' gaps 6 to 15% narrower.", "Si": {"valence": -0.55, "conduction": 0.86}}}, "binding_energy_eV": {"against a free H atom": {"with both in charge +2": {"HSE06": 1.12, "HISS": 1.18, "r²SCAN": 1.19}, "with both in charge +1": {"HSE06": 3.6, "HISS": 3.69, "r²SCAN": 3.65}, "at the valence edge": {"HSE06": 2.62, "HISS": 2.63, "r²SCAN": 2.99}, "at mid-gap": {"HSE06": 3.18, "HISS": 3.34, "r²SCAN": 3.37}, "at the conduction edge": {"HSE06": 3.49, "HISS": 3.6, "r²SCAN": 3.64}}, "against interstitial H, as found at one place 2.1 Å into the amorphous SiO₂": {"at the valence edge, where HSE06 gives that the charge +1": {"HSE06": 0.45, "r²SCAN": 1.05}, "at mid-gap, where HSE06 gives that the charge −1": {"HSE06": 1.04, "r²SCAN": 1.05}, "at the conduction edge, where HSE06 gives that the charge −1": {"HSE06": 0.79, "r²SCAN": 0.94}}}, "reaction_energy_at_mid-gap_eV": {"exchanging atoms with H₂ molecules": {"HSE06": -0.91, "HISS": -1.07, "r²SCAN": -1.03}}, "effect on the gap of Si": {"bare, it has a deep level in the gap; with the passivant, it has the charge +1 across the gap, as a fixed charge or an ionised donor": ["HSE06", "HISS", "TASK", "r²SCAN"]}, "lowest_held_charges_as_the_Fermi_level_rises_through_that_gap": {"bare": {"HSE06": ["+2", "+1", "0"], "HISS": ["+2", "+1", "0"], "TASK": ["+2", "+1"], "r²SCAN": ["+2", "+1", "0"]}, "passivated": {"HSE06": ["+1"], "HISS": ["+1"], "TASK": ["+1"], "r²SCAN": ["+1"]}}, "charge_transition_levels_eV": {"bare": {"+2/+1": {"HSE06": 0.99, "HISS": 1.06, "TASK": 0.87, "r²SCAN": 0.67}, "+1/0": {"HSE06": 1.02, "HISS": 1.31, "TASK": 1.06, "r²SCAN": 0.74}}, "passivated": {"+3/+2, which are never the lowest together in HSE06": {"HSE06": 0.94, "HISS": 1.1, "TASK": 0.53}, "+3/+1": {"HSE06": -0.28, "HISS": -0.17, "TASK": -0.89}, "+2/+1, which are never the lowest together in HSE06": {"HSE06": -1.49, "HISS": -1.45, "TASK": -2.31, "r²SCAN": -1.8}}}, "agreement_of_the_functionals": {"spread_of_the_binding_energy_at_mid-gap": "0.19 eV, or 6% of HSE06's binding energy", "all_give_the_reaction_with_the_elements_one_sign": true}, "bare_at_mid-gap_in_HSE06": [{"charge": "+2", "net_spin_moment_mu_B": 0, "atoms": [{"atom": "Si189", "bonds_angstrom": {"O156": 1.577, "O121": 1.587, "O262": 1.593, "O163": 1.73}, "bond_angles_degrees": [95.6, 103.8, 111.2, 111.6, 113.2, 120.1], "iao_charge": 1.8, "iao_charge_in_the_clean_stack": 1.79}, {"atom": "Zr260", "bonds_angstrom": {"O221": 1.884, "O183": 2.022, "O190": 2.03, "O249": 2.075, "O158": 2.256}, "iao_charge": 1.69, "iao_charge_in_the_clean_stack": 1.68}, {"atom": "Hf253", "bonds_angstrom": {"O197": 1.983, "O121": 2.0, "O231": 2.065, "O195": 2.073, "O179": 2.092, "O244": 2.768}, "iao_charge": 1.56, "iao_charge_in_the_clean_stack": 1.56}, {"atom": "O121", "bonds_angstrom": {"Si189": 1.587, "Hf253": 2.0}, "bond_angles_degrees": [156.7], "iao_charge": -0.86, "iao_charge_in_the_clean_stack": -0.86}, {"atom": "Zr216", "bonds_angstrom": {"O256": 1.933, "O284": 1.972, "O264": 1.995, "O163": 2.177, "O197": 2.185}, "iao_charge": 1.66, "iao_charge_in_the_clean_stack": 1.68}, {"atom": "Zr136", "bonds_angstrom": {"O226": 1.953, "O124": 2.012, "O167": 2.031, "O288": 2.073, "O238": 2.138}, "iao_charge": 1.61, "iao_charge_in_the_clean_stack": 1.62}, {"atom": "O165", "bonds_angstrom": {"Zr148": 2.046, "Zr168": 2.154, "Zr274": 2.371}, "bond_angles_degrees": [104.1, 109.5, 113.9], "iao_charge": -0.82, "iao_charge_in_the_clean_stack": -0.82}], "distances_across_the_defect_angstrom": {"Si189–Hf253": 3.51, "Zr260–Hf253": 4.17, "Si189–Zr260": 4.87}, "new_bonds_angstrom": {"O163–Si189": 1.73, "O165–Zr274": 2.37, "O244–Hf253": 2.77}, "broken_bonds_angstrom": {"O121–Zr216": 3.39, "Zr136–O165": 2.88}, "largest_move_of_a_host_atom_angstrom": {"within 5 Å": 1.24, "beyond": 0.55}, "localised_orbitals": [{"eV": 1.96, "spin": "both", "filling": 0.0, "share_on_the_near_atoms": 0.35, "largest_shares": {"Zr260": 0.21, "Zr174": 0.09, "Zr230": 0.05}}], "included_correction_for_periodic_images_eV": -0.42}], "passivated_in_HSE06": [{"charge": "+3", "net_spin_moment_mu_B": 0, "atoms": [{"atom": "H290", "bonds_angstrom": {"O164": 0.965}, "iao_charge": 0.43}, {"atom": "Zr136", "bonds_angstrom": {"O226": 1.952, "O124": 2.0, "O167": 2.022, "O288": 2.073, "O238": 2.158}, "iao_charge": 1.62, "iao_charge_in_the_clean_stack": 1.62}, {"atom": "O165", "bonds_angstrom": {"Zr148": 2.053, "Zr168": 2.186, "Zr274": 2.229}, "bond_angles_degrees": [106.0, 108.2, 114.2], "iao_charge": -0.82, "iao_charge_in_the_clean_stack": -0.82}, {"atom": "Zr174", "bonds_angstrom": {"O193": 1.971, "O270": 2.013, "O172": 2.017, "O125": 2.019, "O279": 2.235}, "iao_charge": 1.62, "iao_charge_in_the_clean_stack": 1.64}, {"atom": "O263", "bonds_angstrom": {"Hf182": 2.027, "Zr144": 2.06, "Zr274": 2.084}, "bond_angles_degrees": [110.5, 112.0, 132.2], "iao_charge": -0.74, "iao_charge_in_the_clean_stack": -0.81}, {"atom": "Zr208", "bonds_angstrom": {"O128": 2.077, "O277": 2.086, "O125": 2.134, "O286": 2.151, "O256": 2.232, "O200": 2.278, "O173": 2.306}, "iao_charge": 1.62, "iao_charge_in_the_clean_stack": 1.59}, {"atom": "O273", "bonds_angstrom": {"Zr283": 2.072, "Zr274": 2.102, "Hf239": 2.512}, "bond_angles_degrees": [100.4, 118.5, 136.6], "iao_charge": -0.83, "iao_charge_in_the_clean_stack": -0.83}, {"atom": "O215", "bonds_angstrom": {"Hf182": 1.917, "Hf239": 1.952}, "bond_angles_degrees": [149.6], "iao_charge": -0.71, "iao_charge_in_the_clean_stack": -0.76}], "new_bonds_angstrom": {"O163–Si189": 1.69, "O164–H290": 0.97, "O165–Zr274": 2.23, "O244–Hf253": 2.23, "O261–Hf268": 2.2}, "broken_bonds_angstrom": {"Zr136–O165": 2.94, "Zr174–O263": 3.2, "Zr208–O273": 2.92, "O215–Zr274": 3.44}, "largest_move_of_a_host_atom_angstrom": {"within 5 Å": 1.02, "beyond": 0.75}, "included_correction_for_periodic_images_eV": -0.81}, {"charge": "+2", "net_spin_moment_mu_B": 1, "atoms": [{"atom": "H290", "bonds_angstrom": {"O164": 0.965}, "iao_charge": 0.42}, {"atom": "Zr260", "bonds_angstrom": {"O221": 1.906, "O183": 2.051, "O190": 2.077, "O249": 2.185, "O158": 2.286, "Hf253": 3.684}, "iao_charge": 1.47, "iao_charge_in_the_clean_stack": 1.68}, {"atom": "Hf253", "bonds_angstrom": {"O197": 2.029, "O231": 2.034, "O179": 2.058, "O195": 2.09, "O121": 2.23, "Zr260": 3.684}, "iao_charge": 1.42, "iao_charge_in_the_clean_stack": 1.56}, {"atom": "Zr136", "bonds_angstrom": {"O226": 1.952, "O124": 2.008, "O167": 2.026, "O288": 2.089, "O238": 2.16}, "iao_charge": 1.62, "iao_charge_in_the_clean_stack": 1.62}, {"atom": "O165", "bonds_angstrom": {"Zr148": 2.067, "Zr168": 2.199, "Zr274": 2.201}, "bond_angles_degrees": [105.0, 108.8, 113.8], "iao_charge": -0.82, "iao_charge_in_the_clean_stack": -0.82}, {"atom": "Zr174", "bonds_angstrom": {"O193": 1.963, "O172": 2.009, "O125": 2.023, "O270": 2.046, "O279": 2.252}, "iao_charge": 1.63, "iao_charge_in_the_clean_stack": 1.64}, {"atom": "O263", "bonds_angstrom": {"Hf182": 2.03, "Zr274": 2.063, "Zr144": 2.081}, "bond_angles_degrees": [107.3, 112.9, 132.1], "iao_charge": -0.74, "iao_charge_in_the_clean_stack": -0.81}, {"atom": "Zr208", "bonds_angstrom": {"O277": 2.08, "O128": 2.082, "O286": 2.148, "O125": 2.155, "O256": 2.229, "O200": 2.287, "O173": 2.324}, "iao_charge": 1.63, "iao_charge_in_the_clean_stack": 1.59}], "new_bonds_angstrom": {"O163–Si189": 1.68, "O164–H290": 0.97, "O165–Zr274": 2.2}, "broken_bonds_angstrom": {"Zr136–O165": 2.89, "Zr174–O263": 3.1, "Zr208–O273": 2.89, "O215–Zr274": 3.43, "Hf239–O273": 2.89}, "largest_move_of_a_host_atom_angstrom": {"within 5 Å": 1.05, "beyond": 0.85}, "hirshfeld_spins": {"Zr260": 0.43, "Hf253": 0.3}, "hyperfine_couplings_MHz": [{"atom": "Zr260", "isotope": "Zr-91", "isotropic": -289.2, "principal_values": [-324.7, -273.0, -269.8]}, {"atom": "Hf253", "isotope": "Hf-177", "isotropic": 204.2, "principal_values": [193.5, 194.9, 224.2]}, {"atom": "O195", "isotope": "O-17", "isotropic": -26.3, "principal_values": [-33.9, -22.8, -22.3]}, {"atom": "O121", "isotope": "O-17", "isotropic": -10.0, "principal_values": [-14.2, -8.0, -7.8]}], "localised_orbitals": [{"eV": 1.67, "spin": "down", "filling": 0.0, "share_on_the_near_atoms": 0.5, "largest_shares": {"Zr260": 0.2, "Hf253": 0.15, "Zr208": 0.1, "O195": 0.04}}], "included_correction_for_periodic_images_eV": -0.2}, {"charge": "+1", "net_spin_moment_mu_B": 0, "atoms": [{"atom": "H290", "bonds_angstrom": {"Zr260": 1.972, "Hf253": 2.003}, "bond_angles_degrees": [139.3], "iao_charge": -0.34}], "new_bonds_angstrom": {"O163–Si189": 1.68, "Hf253–H290": 2.0, "Zr260–H290": 1.97}, "largest_move_of_a_host_atom_angstrom": {"within 5 Å": 1.21, "beyond": 0.33}, "included_correction_for_periodic_images_eV": -0.07, "near_atoms_angstrom": {"H290": [0.0, 0.0, 0.0], "Zr260": [-0.44, 1.86, -0.49], "Hf253": [0.17, -1.14, 1.64], "O121": [0.29, -2.49, 0.02], "O195": [-1.83, -0.68, 1.6], "O183": [1.13, 2.22, 0.8], "O231": [2.18, -0.93, 1.26], "O221": [0.5, 1.82, -2.14], "O179": [0.79, 0.4, 2.9], "O158": [-1.34, 2.23, 1.58], "Hf285": [2.5, 1.1, 1.81], "O190": [-2.37, 1.96, -1.17], "Si189": [0.08, -2.93, -1.51], "O156": [1.17, -2.26, -2.44], "O164": [-3.02, -1.68, -0.71], "O132": [3.55, 0.44, -0.15], "O197": [0.48, -2.97, 2.45]}}], "hydrogen's_vibrations_in_r²SCAN": {"charge": "+1", "harmonic_modes_of_its_H_with_all_other_atoms_held_per_cm": [705, 882, 1665], "their_zero_point_energy_eV": {"H": 0.202, "D": 0.143}}, "higher_forms_with_the_passivant": {"charge +3": {"HSE06": [{"eV_higher": 0.38, "net_spin_moment_mu_B": 0, "new_bonds_angstrom": {"O163–Si189": 1.7, "O190–H290": 0.99, "O244–Hf253": 2.36, "O261–Hf268": 2.2}}]}, "charge +2": {"HSE06": [{"eV_higher": 0.11, "net_spin_moment_mu_B": 1, "new_bonds_angstrom": {"O163–Si189": 1.69, "O195–Zr260": 2.31, "O221–H290": 0.97}}], "r²SCAN": [{"eV_higher": 0.11, "net_spin_moment_mu_B": 1, "new_bonds_angstrom": {"O163–Si189": 1.69, "O195–Zr260": 2.34, "O221–H290": 0.97}}]}, "charge +1": {"HSE06": [{"eV_higher": 2.63, "net_spin_moment_mu_B": 0, "new_bonds_angstrom": {"O121–Hf239": 2.79, "O163–Si189": 1.68, "O164–H290": 0.96, "O165–Zr274": 2.21}, "broken_bonds_angstrom": {"Zr136–O165": 2.84, "Zr174–O263": 3.11, "Zr208–O273": 2.93, "O215–Zr274": 3.47, "Hf239–O273": 2.96}}], "r²SCAN": [{"eV_higher": 0.59, "net_spin_moment_mu_B": 0, "new_bonds_angstrom": {"Si189–H290": 1.52, "O244–Hf253": 2.5, "Zr260–H290": 2.3, "O261–Hf268": 2.48}}, {"eV_higher": 2.08, "net_spin_moment_mu_B": 0, "new_bonds_angstrom": {"O164–H290": 0.97, "Si189–Zr260": 3.08, "O244–Hf253": 2.68}}, {"eV_higher": 2.31, "net_spin_moment_mu_B": 0, "new_bonds_angstrom": {"Si189–Zr260": 2.95, "O195–Zr260": 2.43, "O221–H290": 0.97, "O244–Hf253": 2.61, "O261–Hf268": 2.54}}, {"eV_higher": 2.54, "net_spin_moment_mu_B": 0, "new_bonds_angstrom": {"Si189–Zr260": 3.13, "O190–H290": 0.99, "O244–Hf253": 2.8}}, {"eV_higher": 2.72, "net_spin_moment_mu_B": 0, "new_bonds_angstrom": {"O163–Si189": 1.68, "O164–H290": 0.97, "O165–Zr274": 2.34}}, {"eV_higher": 2.76, "net_spin_moment_mu_B": 0, "new_bonds_angstrom": {"O121–H290": 0.97, "Si189–Zr260": 2.93, "O244–Hf253": 2.38, "O261–Hf268": 2.59}, "broken_bonds_angstrom": {"O121–Zr216": 2.94}}]}}, "charges_tried_and_not_held_with_the_passivant": {"r²SCAN": {"+3": "an electron lay in the stack's own empty states and a hole lay in the stack's own filled states, wholly or in part", "0": "the charge or a change of bonds went elsewhere in the stack"}}, "run_times": ["r²SCAN relaxation in our DFT code, 37 runs (288 to 290 atoms): 146 to 1,905 s each on 16 vCPUs (AMD EPYC, AMD EPYC 9755, Intel Xeon, Intel Xeon 6975P-C).", "search of the defect's forms with the learned potential PET-MAD, 6 runs (288 to 290 atoms): 465 to 873 s each on 16 vCPUs (AMD EPYC, Intel Xeon).", "r²SCAN single point with a search for lower states in our DFT code, 6 runs (288 to 290 atoms): 189 to 635 s each on 32 vCPUs (AMD EPYC, AMD EPYC 9755, Intel Xeon).", "r²SCAN rough single points on the proposed forms in our DFT code, 12 runs (288 to 290 atoms): 60 to 850 s each on 16 vCPUs (AMD EPYC, AMD EPYC 9755, Intel Xeon).", "relaxations with a learned potential, and not DFT, 13 runs (288 to 290 atoms): 4 to 19 s each on one shared H100.", "HSE06 relaxation in our DFT code, 7 runs (288 to 290 atoms): 459 to 1,288 s each on 32 vCPUs (AMD EPYC, Intel Xeon).", "HSE06 single point with a search for lower states in our DFT code, 6 runs (288 to 290 atoms): 1,316 to 3,782 s each on 32 vCPUs (AMD EPYC, AMD EPYC 9755, Intel Xeon).", "r²SCAN relaxation in our DFT code, 30 runs (289 atoms): 15 to 70 s each on one H100.", "r²SCAN single point with a search for lower states in our DFT code, 4 runs (289 atoms): 19 to 75 s each on one H100.", "HSE06 relaxation in our DFT code, 7 runs (289 atoms): 25 to 77 s each on one H100.", "HSE06 single point with a search for lower states in our DFT code, 5 runs (289 atoms): 63 to 81 s each on one H100.", "HISS single point with a search for lower states in our DFT code, 6 runs (288 to 289 atoms): 77 to 96 s each on one H100.", "HISS single point with a search for lower states in our DFT code (289 atoms): 1,552 s on 32 vCPUs (AMD EPYC).", "TASK single point with a search for lower states in our DFT code, 6 runs (288 to 289 atoms): 19 to 32 s each on one H100.", "TASK single point with a search for lower states in our DFT code (289 atoms): 173 s on 32 vCPUs (AMD EPYC).", "r²SCAN displacements of hydrogen in our DFT code (289 atoms): 511 s on 16 vCPUs (AMD EPYC 9755)."]}